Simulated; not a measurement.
{"formula": "Sc2HfRu3", "space_group": "P4/mmm", "property": "Bader charges", "method": {"name": "r²SCAN, with Bader's analysis of the density", "program": "our DFT code", "known_error": "In our tests on over 100 crystals, our DFT code's and VASP's mean charges of an element differed by 0.01 e in the median, and by about 0.3 e at most, in perchlorates, where our DFT code's match a calculation with all the electrons."}, "notes": ["Sites are numbered by element in the order of the structure's list, and are given only where an element's atoms differ by 0.05 e or more.", "A Bader charge is not an oxidation state: in a salt it's usually smaller, and in an alloy it also counts how the atoms share the space.", "Our own script averages the atoms' charges, and gives any maximum of the density on a bond between two like atoms of a non-metal or metalloid to those atoms.", "Electrons between the atoms, as in an electride, count as an atom's unless the density has a maximum there.", "The values leave out spin–orbit coupling."], "structure": {"cell": {"a": 3.205, "c": 9.618}, "sites": [["Sc", "2g", 0, 0, 0.3358], ["Hf", "1a", 0, 0, 0], ["Ru", "1d", 0.5, 0.5, 0.5], ["Ru", "2h", 0.5, 0.5, 0.1637]], "relaxed_in": "r²SCAN", "starting_structure": "a calculated one from the Alexandria database"}, "values": {"mean_charges_e": {"Sc": 1.49, "Hf": 1.53, "Ru": -1.51}, "charges_of_unlike_sites_e": {"Ru1": -1.54, "Ru2": -1.49}, "mean_basin_volumes_Å3": {"Sc": 10.1, "Hf": 12.7, "Ru": 22.0}}, "ground_state": {"method": "r²SCAN", "program": "our DFT code", "energy_above_hull_meV_per_atom": 4, "magnetic_order": "none"}, "run_times": {"this_property": ["Our DFT code, r²SCAN single point with Bader charges (6 atoms, 864 k-points): 16 s on 4 vCPUs (AMD EPYC)."]}}